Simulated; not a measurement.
{"formula": "MnPd15Au4", "space_group": "P4/mmm", "property": "magnetic ground state among collinear orders", "method": {"name": "r²SCAN", "program": "dft", "known_error": "On metals of V to Ni other than oxides and halides in our tests, it told rightly whether a magnet has a net moment or is an antiferromagnet in 82 of 96, made strong magnets' net moments 14% too large on average, and gave moments to 13 of 22 that have no magnetic order. Its competing phases and elements may have used any of our builds. Put on one zero, their energies agreed within 0.13 meV per atom in nine of ten, but about one magnetic run in fifty ended in another state."}, "notes": ["The moments are spins alone, and a site's is that within a sphere whose radius is about 0.4 of its atom's shortest bond.", "A label such as Pd1 counts that element's sites, in the structure's order.", "The values with spin–orbit coupling rest on a further run, with no atom moved and the spins started along c. All the others leave it out.", "Moments that are too large can reverse the polarisation's sign, as they do in iron.", "In our tests r²SCAN made most magnetic metals' net moments too large, a few by over half. A weak moment can be several times too large, and even a large one may not be real."], "caution": "Some of these results are doubtful; see the notes after them.", "structure": {"cell": {"a": 3.944, "c": 19.822}, "sites": [["Mn", "1a", 0, 0, 0], ["Pd", "1c", 0.5, 0.5, 0], ["Pd", "2e", 0, 0.5, 0.5], ["Pd", "2h", 0.5, 0.5, 0.1969], ["Pd", "2h", 0.5, 0.5, 0.3997], ["Pd", "4i", 0, 0.5, 0.096], ["Pd", "4i", 0, 0.5, 0.2985], ["Au", "2g", 0, 0, 0.1978], ["Au", "2g", 0, 0, 0.399]], "relaxed_in": "r²SCAN", "starting_structure": "a calculated one from the Alexandria database"}, "values": {"magnetic_order": "ferromagnetic", "kind_of_order_is_decided_in_this_method": true, "net_moment_μB_per_formula_unit": 7.61, "magnetisation_T": 0.29, "site_moments_μB": {"Mn": 4.18, "Pd1": 0.33, "Pd2": 0.21, "Pd3": 0.21, "Pd4": 0.21, "Pd5": 0.28, "Pd6": 0.18}, "spin_polarisation_at_fermi_level_percent": -28, "with_spin_orbit": {"sizes_of_spin_moments_μB": {"Mn": 4.18, "Pd": {"from": 0.12, "to": 0.3}}, "net_spin_moment_μB_per_formula_unit": 6.88}, "without_it_on_the_same_k_points": {"sizes_of_spin_moments_μB": {"Mn": 4.18, "Pd": {"from": 0.18, "to": 0.33}}, "net_spin_moment_μB_per_formula_unit": 7.69}, "list_of_orders": [{"order": "parallel spins", "energy_meV_per_magnetic_atom": 0}, {"order": "spins opposed in none of the Mn–Mn pairs at 3.95 Å and all at 19.77 Å", "energy_meV_per_magnetic_atom": 15.6}, {"order": "spins opposed in 1/4 of the Mn–Mn pairs at 3.95 Å and none at 19.77 Å", "energy_meV_per_magnetic_atom": 37}, {"order": "spins opposed in half of the Mn–Mn pairs at 3.95 Å and all at 19.77 Å", "energy_meV_per_magnetic_atom": 42}, {"order": "spins opposed in all of the Mn–Mn pairs at 3.95 Å and all at 19.77 Å", "energy_meV_per_magnetic_atom": 45}]}, "ground_state": {"method": "r²SCAN", "program": "dft", "energy_above_hull_meV_per_atom": 0}, "notes_on_the_results": {"notes": ["By their coarse meshes of k-points, the list's energies can be several meV off.", "The polarisation is averaged over about 0.1 eV, and is negative since it favours the minority spin.", "This is the lowest state found from eight collinear starts. The list's distances and energies, per Mn, are from rougher runs with fewer k-points, on the structure relaxed from parallel spins. With the two compared states relaxed and with the full k-points, the best other state lies 15.6 meV per Mn higher. The list leaves out further states, from +53 up."]}}